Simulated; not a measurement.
{"formula": "MgIn3Ga3", "space_group": "R-3", "property": "relaxed structure and formation energy", "method": {"name": "r²SCAN", "program": "dft", "known_error": "On alloys and other crystals with few anions or none in our tests, it missed measured formation enthalpies by 0.05 eV per atom and volumes by 1.5% on average. Its competing phases and elements may have used any of our builds. Put on one zero, their energies agreed within 0.13 meV per atom in nine of ten, but about one magnetic run in fifty ended in another state."}, "notes": ["A learned potential took the relaxation's first steps, and DFT finished it. No distortion of lower symmetry was looked for, except any that an order of spins or orbitals brings, so the crystal may be unstable against one.", "The hull is built from a list of measured and predicted phases of these elements, in the same method. Most of those were relaxed by a learned potential and then loosely by DFT, which in a few left the potential's cell as it was.", "The states at the Fermi level are averaged over about 0.1 eV.", "The formation energy is relative to hcp Mg, tetragonal In and α-Ga.", "Our list of phases has no other structure of this formula, so none was compared."], "caution": "Some of these results are doubtful; see the notes after them.", "values": {"formation_energy_eV_per_atom": 0.039, "energy_above_hull_meV_per_atom": 107, "cohesive_energy_eV_per_atom": 2.45, "band_gap_eV": 0.0, "states_at_fermi_level_per_eV_per_atom": 0.38, "unenhanced_sommerfeld_coefficient_mJ_per_K2_per_mol_of_atoms": 0.9, "density_g_per_cm3": 6.32, "volume_Å3_per_atom": 21.68, "magnetic_order": "none", "dimensions_of_bonding": 3, "is_polar": false, "nearest_neighbours_Å": {"Ga–Ga": 2.93, "In–Ga": 2.97, "Mg–Ga": 2.97}, "neighbours": {"Mg": "6 Ga (3 at 2.97 and 3 at 3.21 Å) and 6 In (3 at 3.14 and 3 at 3.20 Å) [cuboctahedron]", "In": "5 Ga at 2.97 to 3.37 Å, 5 In (1 at 3.13, 2 at 3.23 and 2 at 3.24 Å) and 2 Mg at 3.14 and 3.20 Å [cuboctahedron]", "Ga": "5 Ga (2 at 2.93, 2 at 3.07 and 1 at 3.12 Å), 2 Mg at 2.97 and 3.21 Å and 5 In at 2.97 to 3.37 Å [cuboctahedron]"}, "lowest_mixture_of_other_formulas": [{"formula": "Mg2Ga5", "space_group": "I4/mmm", "share_of_atoms": 0.5, "formation_energy_eV_per_atom": -0.137, "structure_is_from": "the Materials Project"}, {"formula": "In", "share_of_atoms": 0.429}, {"formula": "Ga", "share_of_atoms": 0.071}], "energy_above_that_mixture_meV_per_atom": 107}, "structure": {"cell": {"a": 8.297, "c": 15.273}, "sites": [["Mg", "6c", 0, 0, 0.2435], ["In", "18f", 0.0362, 0.2412, 0.4139], ["Ga", "18f", 0.0541, 0.2255, 0.9162]], "relaxed_in": "r²SCAN", "before_relaxation": {"source": "a calculated one from the Alexandria database", "space_group": "R-3", "cell": {"a": 8.605, "c": 14.82}, "sites": [["Mg", "6c", 0, 0, 0.2446], ["In", "18f", 0.0344, 0.2404, 0.4137], ["Ga", "18f", 0.0541, 0.228, 0.9158]]}}, "notes_on_the_results": {"notes": ["In a separate calculation of its elastic constants at 0 K, a strain lowered the structure's energy, so it came out mechanically unstable. These values are for it undistorted.", "No moments survive from a start with parallel spins."]}, "run_times": {"relaxation_and_ground_state": ["The learned potential PET-MAD, first guess at the structure, which DFT may not use (14 atoms): 14 s on 4 vCPUs (AMD EPYC).", "r²SCAN single point, 2 runs (14 atoms): 13 s (5×5×5 k-mesh, light settings) and 19 s (50 k-points, spin-polarised) on 4 vCPUs (Intel Xeon).", "r²SCAN single point, 2 runs (14 atoms): 8 s (7×7×7 k-mesh) and 8 s (5×5×5 k-mesh, spin-polarised, light settings) on 16 vCPUs.", "r²SCAN relaxation (14 atoms, 162 k-points, 4 steps): 8 s on 16 vCPUs (AMD EPYC).", "r²SCAN single point with band energies (14 atoms, 162 k-points, bands at 134 k-points): 12 s on 16 vCPUs (AMD EPYC).", "Together these used 13 vCPU-minutes."]}}